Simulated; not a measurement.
{"formula": "GaBr2", "space_group": "Pnna", "property": "electronic permittivity and Born charges", "method": {"name": "HSE06 perturbation theory, with the ions held, on the structure from r²SCAN+rVV10", "program": "dft", "known_error": "In our tests of HSE06 on 19 crystals without moments, the electronic permittivity was typically 2% from the measured one, and at worst 35% too low."}, "notes": ["The indices and the reflectance, at normal incidence, hold well below the gap and above the vibrations, and the polarisability is by Clausius and Mossotti's relation. A single permittivity is a mean over directions, and the single index and the reflectance follow from the mean electronic permittivity. The principal indices are listed lowest first, and the birefringence is their spread.", "Tensors have x along a and y in the plane of a and b, and a Born tensor is that of the atom at its site's listed position, with a row for each direction of the field. An element's sites are numbered in the structure's order.", "The structure's stability wasn't tested in HSE06.", "The remaining notes are on the crystal's structure and ground state.", "The gap of a halide in r²SCAN+rVV10 is typically 25 to 35% too narrow, by our tests."], "caution": "Some of these results are doubtful; see the notes after them.", "values": {"electronic_permittivity": 3.87, "refractive_index": 1.97, "principal_refractive_indices": [1.926, 1.962, 2.012], "birefringence": 0.087, "reflectance_below_the_gap": 0.106, "electronic_polarisability_Å3_per_formula_unit": 10.7, "electronic_permittivity_tensor": [[4.05, 0, 0], [0, 3.85, 0], [0, 0, 3.71]], "born_charges_e": [{"site": "Ga1", "mean": 2.56, "tensor": [[2.95, 0.28, 0], [0.38, 2.55, 0], [0, 0, 2.17]]}, {"site": "Ga2", "mean": 2.07, "tensor": [[2.29, 0, 0], [0, 2.11, 0.25], [0, 0.36, 1.81]]}, {"site": "Br1", "mean": -1.16, "tensor": [[-1.59, 0.11, 0.52], [0.06, -1.18, -0.22], [0.47, -0.17, -0.72]]}, {"site": "Br2", "mean": -1.15, "tensor": [[-1.03, 0.32, -0.37], [0.34, -1.15, -0.38], [-0.3, -0.37, -1.28]]}]}, "structure": {"cell": {"a": 7.51, "b": 9.819, "c": 9.962}, "sites": [["Ga", "4c", 0.25, 0, 0.1808], ["Ga", "4d", 0.6422, 0.25, 0.25], ["Br", "8e", 0.0013, 0.0458, 0.3153], ["Br", "8e", 0.1635, 0.6859, 0.4512]], "relaxed_in": "r²SCAN+rVV10", "starting_structure": "a calculated one from the Materials Project"}, "ground_state": {"method": "r²SCAN+rVV10", "program": "dft", "energy_above_hull_meV_per_atom": 21, "magnetic_order": "none"}, "notes_on_the_results": {"notes": ["Those differ slightly, which adds to the error of any difference between the runs, and can by itself fail a check.", "The field's k-mesh was a little too coarse. So HSE06's response is corrected by two thirds of the change that r²SCAN shows from that mesh to a converged one, since HSE06's electronic permittivity changed by about that share in our tests. Uncorrected, the mean electronic permittivity is 3.78.", "The remaining notes are on the crystal's structure and ground state.", "The crystal lies 21 meV per atom above another structure of this formula, one from Alexandria in space group C2/m."]}, "run_times": {"this_property": ["HSE06 single point (24 atoms, 4 k-points): 16 s on 16 vCPUs (AMD EPYC).", "HSE06 DFPT permittivity and Born charges with their ground state (24 atoms, 4 k-points): 14 min on 32 vCPUs (AMD EPYC).", "r²SCAN DFPT permittivity and Born charges with their ground state (24 atoms, 4 k-points): 82 s on 16 vCPUs (AMD EPYC).", "r²SCAN DFPT permittivity and Born charges with their ground state (24 atoms, 3×3×3 k-mesh, further k-points of its own for the field's response): 22 s on 16 vCPUs (AMD EPYC).", "Together these used 8.1 vCPU-hours."]}}